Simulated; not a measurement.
{"formula": "MgZnTe2", "space_group": "Pmn2_1", "property": "dielectric response", "method": {"name": "r²SCAN perturbation theory for the field, and r²SCAN+rVV10 finite displacements for the vibrations, at 0 K", "program": "dft", "known_error": "In our tests against measurements, in r²SCAN, electronic permittivities of main-group and closed-shell compounds were typically 4% too high (65 crystals), and static ones under 20 were 4% off (85, mostly measured at room temperature)."}, "notes": ["The indices and the reflectance, at normal incidence, hold well below the gap and above the vibrations, and the polarisability is by Clausius and Mossotti's relation. A single permittivity is a mean over directions, and the single index and the reflectance follow from the mean electronic permittivity. The principal indices are listed lowest first, and the birefringence is their spread.", "Tensors have x along a and y in the plane of a and b, and a Born tensor is that of the atom at its site's listed position, with a row for each direction of the field. An element's sites are numbered in the structure's order.", "The listed frequencies are harmonic, at Γ and transverse, with each degenerate set given once. Stability away from Γ wasn't calculated.", "The static permittivity is for a cell that keeps its shape, so it leaves out any part from a piezoelectric strain.", "The values leave out spin–orbit coupling.", "The remaining notes are on the crystal's structure and ground state.", "The gap in r²SCAN+rVV10 is typically 20 to 30% too narrow, by our tests.", "With spin–orbit coupling a gap in r²SCAN+rVV10 is usually too narrow, so it needn't be nearer the real one than the gap without."], "values": {"static_permittivity": 8.7, "electronic_permittivity": 6.23, "ionic_permittivity": 2.47, "refractive_index": 2.5, "principal_refractive_indices": [2.481, 2.492, 2.515], "birefringence": 0.034, "reflectance_below_the_gap": 0.183, "electronic_polarisability_Å3_per_formula_unit": 18.6, "static_permittivity_tensor": [[8.84, 0, 0], [0, 8.61, 0], [0, 0, 8.65]], "electronic_permittivity_tensor": [[6.33, 0, 0], [0, 6.16, 0], [0, 0, 6.21]], "born_charges_e": [{"site": "Mg", "mean": 1.93, "tensor": [[1.8, 0, 0], [0, 2.02, -0.15], [0, 0.16, 1.96]]}, {"site": "Zn", "mean": 2.01, "tensor": [[2.15, 0, 0], [0, 1.94, 0.1], [0, -0.17, 1.96]]}, {"site": "Te1", "mean": -1.95, "tensor": [[-2.11, 0, 0], [0, -1.8, 0.06], [0, -0.06, -1.93]]}, {"site": "Te2", "mean": -2.0, "tensor": [[-1.84, 0, 0], [0, -2.16, -0.09], [0, 0, -2.0]]}], "infrared_active_frequencies_cm-1": [47, 55, 71, 72, 110, 110, 134, 167, 170, 172, 178, 180, 245, 250, 254, 260, 278], "permittivity_that_each_adds": [0.01, 0.0, 0.04, 0.01, 0.0, 0.0, 0.0, 0.46, 0.33, 0.02, 0.38, 0.06, 0.07, 0.36, 0.39, 0.3, 0.02], "other_optical_frequencies_cm-1": [46, 54, 166, 246], "highest_polar_longitudinal_frequency_cm-1": 286}, "structure": {"cell": {"a": 4.408, "b": 8.892, "c": 6.26}, "sites": [["Mg", "2a", 0, 0.1315, 0], ["Zn", "2a", 0, 0.6169, 0.0024], ["Te", "2a", 0, 0.3843, 0.2641], ["Te", "2a", 0, 0.8656, 0.2341]], "relaxed_in": "r²SCAN+rVV10", "starting_structure": "a calculated one from the Alexandria database"}, "ground_state": {"method": "r²SCAN+rVV10", "program": "dft", "energy_above_hull_meV_per_atom": 15, "magnetic_order": "none"}, "notes_on_the_results": {"notes": ["Of the 2.47 that the ions add to the mean permittivity, 0.46 comes from the vibration at 167 cm⁻¹ (kinetic energy 64% Zn and 36% Te), 0.39 from that at 254 cm⁻¹ (87% Mg and 12% Te) and 0.38 from that at 178 cm⁻¹ (59% Zn and 41% Te). The polar vibrations' mean frequency, weighted by what each adds and taken over inverse squares, is 199 cm⁻¹. That leaves out those under 167 cm⁻¹, which together add only 0.07.", "The lowest optical vibration's kinetic energy is 78% Te and 12% Mg, and the highest one's 94% Mg."]}, "run_times": {"this_property": ["r²SCAN+rVV10 finite-difference Γ-point phonons with their ground state (8 atoms, 72 k-points): 51 s on 16 vCPUs (AMD EPYC).", "r²SCAN DFPT permittivity and Born charges with their ground state (8 atoms, 72 k-points, 192-point k-mesh for the density and further k-points of its own for the field's response): 47 s on 16 vCPUs (AMD EPYC).", "Together these used 26 vCPU-minutes."]}}